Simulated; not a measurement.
{"formula": "La2ZnCrO6", "space_group": "P-1", "property": "infrared spectrum", "method": {"name": "r²SCAN+U (U = 1 eV on Cr), from the harmonic vibrations at Γ and the Born charges, with those charges from Berry phases, and with the electronic permittivity in HSE06", "program": "dft", "known_error": "In our tests of r²SCAN on 200 measured infrared and Raman lines of 41 crystals, half of the frequencies were within 1.6% and nine in ten within 7%, soft ones worst, but no intensity was compared with a measurement; none of those tests was on a magnet."}, "notes": ["In our tests HSE06's electronic permittivity was 5% below the measured one in MnO, and 7 to 25% below PBEsol+U's in four oxides.", "By symmetry, the optical modes are 12Ag, seen in Raman spectra alone; and 15Au, seen in infrared spectra alone.", "Only a few kinds of bond are examined in naming a mode's motion, so it may also stretch others.", "The lines are at their harmonic, transverse frequencies. Stability away from Γ wasn't calculated. Intensities are areas, averaged over directions and for a mole of the formula as it's written. A relative one has the largest as 100, and is null where symmetry forbids the line. Only the main shares of the kinetic energy are given.", "The remaining notes are on the crystal's structure and ground state.", "r²SCAN+U can choose the wrong magnetic order, or give one to a crystal that really has none.", "With a U, an order of the d orbitals can distort a crystal far more than it really does."], "caution": "Some of these results are doubtful; see the notes after them.", "values": {"infrared_active_lines": 15, "strongest_line_cm-1": 235, "its_intensity_km_per_mol": 1351, "total_intensity_km_per_mol": 11416, "highest_polar_longitudinal_frequency_cm-1": 713, "lines": [{"frequency_cm-1": 81, "symmetry": "Ag", "relative_intensity": null, "raman_active": true, "kinetic_energy": "O 93%"}, {"frequency_cm-1": 94, "symmetry": "Ag", "relative_intensity": null, "raman_active": true, "kinetic_energy": "O 65%, La 35%"}, {"frequency_cm-1": 123, "symmetry": "Au", "relative_intensity": 86, "raman_active": false, "kinetic_energy": "O 54%, La 35%"}, {"frequency_cm-1": 133, "symmetry": "Ag", "relative_intensity": null, "raman_active": true, "kinetic_energy": "La 93%"}, {"frequency_cm-1": 150, "symmetry": "Ag", "relative_intensity": null, "raman_active": true, "kinetic_energy": "La 68%, O 32%"}, {"frequency_cm-1": 154, "symmetry": "Au", "relative_intensity": 25, "raman_active": false, "kinetic_energy": "La 41%, Zn 31%, O 17%"}, {"frequency_cm-1": 154, "symmetry": "Ag", "relative_intensity": null, "raman_active": true, "kinetic_energy": "La 94%"}, {"frequency_cm-1": 164, "symmetry": "Au", "relative_intensity": 27, "raman_active": false, "kinetic_energy": "Zn 41%, La 32%, O 19%"}, {"frequency_cm-1": 194, "symmetry": "Au", "relative_intensity": 53, "raman_active": false, "kinetic_energy": "Zn 54%, O 30%"}, {"frequency_cm-1": 201, "symmetry": "Au", "relative_intensity": 93, "raman_active": false, "kinetic_energy": "O 51%, Zn 43%"}, {"frequency_cm-1": 235, "symmetry": "Au", "relative_intensity": 100, "raman_active": false, "kinetic_energy": "Zn 46%, O 44%"}, {"frequency_cm-1": 246, "symmetry": "Au", "relative_intensity": 27, "raman_active": false, "kinetic_energy": "O 69%, Zn 23%"}, {"frequency_cm-1": 268, "symmetry": "Au", "relative_intensity": 5, "raman_active": false, "kinetic_energy": "O 79%"}, {"frequency_cm-1": 285, "symmetry": "Ag", "relative_intensity": null, "raman_active": true, "kinetic_energy": "O 98%"}, {"frequency_cm-1": 350, "symmetry": "Au", "relative_intensity": 79, "raman_active": false, "kinetic_energy": "Cr 48%, O 47%"}, {"frequency_cm-1": 366, "symmetry": "Au", "relative_intensity": 82, "raman_active": false, "kinetic_energy": "Cr 62%, O 33%"}, {"frequency_cm-1": 388, "symmetry": "Ag", "relative_intensity": null, "raman_active": true, "kinetic_energy": "O 99%"}, {"frequency_cm-1": 390, "symmetry": "Au", "relative_intensity": 15, "raman_active": false, "kinetic_energy": "O 84%, Cr 15%"}, {"frequency_cm-1": 400, "symmetry": "Ag", "relative_intensity": null, "raman_active": true, "kinetic_energy": "O 100%"}, {"frequency_cm-1": 416, "symmetry": "Au", "relative_intensity": 73, "raman_active": false, "kinetic_energy": "Cr 61%, O 38%"}, {"frequency_cm-1": 450, "symmetry": "Ag", "relative_intensity": null, "raman_active": true, "kinetic_energy": "O 100%"}, {"frequency_cm-1": 455, "symmetry": "Ag", "relative_intensity": null, "raman_active": true, "kinetic_energy": "O 100%"}, {"frequency_cm-1": 496, "symmetry": "Ag", "relative_intensity": null, "raman_active": true, "kinetic_energy": "O 100%", "motion": "stretches Cr–O"}, {"frequency_cm-1": 529, "symmetry": "Au", "relative_intensity": 70, "raman_active": false, "kinetic_energy": "O 88%", "motion": "stretches Cr–O"}, {"frequency_cm-1": 539, "symmetry": "Au", "relative_intensity": 61, "raman_active": false, "kinetic_energy": "O 94%", "motion": "stretches Cr–O"}, {"frequency_cm-1": 574, "symmetry": "Au", "relative_intensity": 49, "raman_active": false, "kinetic_energy": "O 94%", "motion": "stretches Cr–O"}, {"frequency_cm-1": 708, "symmetry": "Ag", "relative_intensity": null, "raman_active": true, "kinetic_energy": "O 100%", "motion": "stretches Cr–O"}]}, "structure": {"cell": {"a": 5.457, "b": 5.508, "c": 5.512, "alpha": 60.28, "beta": 60.83, "gamma": 89.87}, "sites": [["La", "2i", 0.2424, 0.7419, 0.5067], ["Zn", "1a", 0, 0, 0], ["Cr", "1e", 0.5, 0.5, 0], ["O", "2i", 0.2102, 0.3031, 0.0087], ["O", "2i", 0.2218, 0.306, 0.4876], ["O", "2i", 0.3421, 0.817, 0.9246]], "relaxed_in": "r²SCAN+U (U = 1 eV on Cr)", "starting_structure": "a calculated one from the Alexandria database"}, "ground_state": {"method": "r²SCAN+U", "program": "dft", "energy_above_hull_meV_per_atom": 21, "magnetic_order": "antiferromagnetic", "kind_of_order_is_decided_in_this_method": false}, "notes_on_the_results": {"notes": ["The second strongest line, at 201 cm⁻¹, is 93% as strong as the strongest, so a small error could make them change places.", "The Born charges, as means over directions and each element's atoms, are 4.34 for La, 2.84 for Zn, 4.97 for Cr and −2.75 for O. A line's dipole needn't follow from the mean Born charges, since their principal values run from 3.63 to 5.70 for Cr and from −3.95 to −1.99 for O.", "The remaining notes are on the crystal's structure and ground state.", "The crystal's relaxation began in space group R-3 with 10 atoms in the primitive cell, and didn't keep that symmetry.", "The magnetic order is undecided, since the lowest states are too close to rank with confidence.", "The gap depends on the order: in r²SCAN+U and on the same k-points, another state, with a net moment of 2.0 μB per formula unit, has a gap that is 0.21 eV narrower.", "In our tests on oxides of tetravalent or pentavalent Cr, so narrow a gap in r²SCAN with a U was typically a quarter of HSE06's. So it may be several times too narrow, though the only one that we could set against measurement was too wide."]}, "run_times": {"this_property": ["r²SCAN+U finite-difference Γ-point phonons with their ground state (20 atoms, 108 k-points, spin-polarised): 22 min on 16 vCPUs (Intel Xeon).", "r²SCAN+U single point with Berry-phase polarisation, 31 runs (20 atoms, 196 k-points, spin-polarised): 23 s to 2.6 min each on 16 vCPUs, summing to 49 min.", "HSE06 single point (20 atoms, 32 k-points, spin-polarised): 12 min on 16 vCPUs (Intel Xeon).", "HSE06 DFPT permittivity and Born charges with their ground state (20 atoms, 32 k-points, further k-points of its own for the field's response, spin-polarised): 17 min on 32 vCPUs (Intel Xeon).", "Together these used 31 vCPU-hours."]}}